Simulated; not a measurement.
{"formula": "Cs2Ba3Cu2Sb2S10", "space_group": "C2/m", "property": "Mössbauer parameters", "of": {"nucleus": "121Sb"}, "method": {"name": "r²SCAN+rVV10", "program": "dft", "known_error": "In our tests its isomer shifts missed 16 measured ones by 0.5 mm/s on average, and its quadrupole couplings missed 83 measured ones of various elements, three of them Sb's, by 10% in the median."}, "notes": ["The parameters are for atoms at rest. Velocities are for the γ ray of 37.13 keV. The coupling is eQVzz, for the ground level's tabulated quadrupole moment Q of −543 mb (Stone, IAEA, INDC(NDS)-0833, 2021).", "The isomer shift is against InSb, from the density at the nucleus by a straight line that is fitted to the measured shifts of 16 sites. In our tests that line put InSb itself at +0.47 mm/s, and not at zero. How well it ranks similar crystals hasn't been tested.", "Spin–orbit coupling is left out, which can move the gradients at and beside Sb. In our tests it moved some heavy elements' by next to nothing, and Bi's in Bi₂Se₃ by over half.", "The remaining notes are on the crystal's structure and ground state.", "r²SCAN+rVV10 puts Cu's and Ag's filled d levels too high, so such a compound's gap is typically 0.6 to 1.1 eV too narrow, and can close."], "values": {"sites": {"Sb": {"isomer_shift_mm_per_s": -2.37, "quadrupole_coupling_mm_per_s": 12.1, "Vzz_1e21_V_per_m2": -27.6, "asymmetry": 0.03, "Vzz_axis": "at 59° to its shortest bond (to S)"}}}, "structure": {"cell": {"a": 16.109, "b": 7.41, "c": 9.362, "beta": 116.67}, "sites": [["Cs", "4i", 0.2888, 0, 0.0665], ["Ba", "2a", 0, 0, 0], ["Ba", "4i", 0.1655, 0, 0.5117], ["Cu", "4h", 0, 0.2923, 0.5], ["Sb", "4i", 0.4336, 0, 0.7772], ["S", "4i", 0.3844, 0, 0.4906], ["S", "8j", 0.063, 0.1448, 0.7359], ["S", "8j", 0.1677, 0.2554, 0.2267]], "relaxed_in": "r²SCAN+rVV10", "starting_structure": "a calculated one from the Open Quantum Materials Database"}, "ground_state": {"method": "r²SCAN+rVV10", "program": "dft", "energy_above_hull_meV_per_atom": 0, "magnetic_order": "none"}, "notes_on_the_results": {"notes": ["By Löwdin's projections, Sb's valence shell holds 1.67 s and 2.58 p electrons, of which the p orbital along the axis of Vzz holds 1.06 electrons, and the two across it 0.76 each on average. These counts move charge from anions to cations, so they compare only between sites with like neighbours, and to about 0.03 electron. In our tests such counts followed large changes of a gradient, but not always those of about 10%. In a few test crystals an s electron was worth about −19 mm/s of shift, and a p electron +1."]}, "run_times": {"this_property": ["r²SCAN+rVV10 single point with electric field gradients (19 atoms, 100 k-points): 18 s on 16 vCPUs (AMD EPYC).", "r²SCAN+rVV10 single point (19 atoms, 100 k-points): 16 s on 16 vCPUs (AMD EPYC).", "Together these used 9.1 vCPU-minutes."]}}